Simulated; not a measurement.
{"formula": "SiC", "space_group": "P6_3mc", "property": "point defect", "of": {"defect": "Co on C's site", "site": ["C", "2a", 0, 0, 0.1874]}, "method": {"name": "HSE06 supercell at one k-point, with the atoms relaxed from where r²SCAN left them after a search in PBEsol, and corrected for its size, with r²SCAN's changes of energy in a larger supercell of 184 atoms", "program": "VASP 6.6.1, with our DFT code for the band gap and the permittivities, and pydefect 0.10.1 for the correction", "known_error": "Twelve levels of V to Ni in five semiconductors, none an oxide or halide, lay 0.2 eV too near the valence band on average and up to 0.75; those tests had no larger supercell and no relaxation in the hybrid. This method failed a later check on 3d metals on a host atom's site, though it would have passed without the cases in Ge. It missed 10 of 29 measured levels, and we allowed at most a fifth. With each missed one put at a band edge, it was off by 22% of the gap on average, and a guess of mid-gap by 22%. That leaves out 16 more, which it hadn't settled or hadn't been run for. Of the 14 in hosts other than Ge it missed 1, and was off by 9%, against that guess's 22%."}, "notes": ["Where Co has a partly filled d or f shell, its levels are less sure, since its starting structures and spins come from semilocal functionals, and a hybrid too can misplace such a shell.", "Only the nearest neighbours are listed, so longer bonds may be left out. An element's sites are numbered in the order in which the structure lists them.", "The remaining notes are on the crystal's structure and ground state.", "A crystal with this formula and space group has been made, but this one began from another, predicted structure, and needn't have the same arrangement of atoms.", "The gap in r²SCAN is typically 20 to 30% too narrow, by our tests."], "caution": "Some of these results are doubtful; see the notes after them.", "values": {"host_band_gap_eV": 3.14, "stable_charges": [2, 1, 0, -1], "transition_levels": [{"charges": "+2/+1", "above_valence_band_eV": 0.74, "below_conduction_band_eV": 2.41}, {"charges": "+1/0", "above_valence_band_eV": 2.29, "below_conduction_band_eV": 0.85}, {"charges": "0/-1", "above_valence_band_eV": 2.51, "below_conduction_band_eV": 0.63}], "capture_of_a_carrier": {"charge_before": 0, "captures": "hole", "zero_phonon_line_eV": 2.29, "relaxation_energy_eV": 0.57, "mean_phonon_energy_meV": 58, "huang_rhys_factor": 9.8, "classical_barrier_to_nonradiative_capture_eV": 1.3, "emission_peak_if_radiative_eV": 1.72, "emission_width_at_300_K_eV": 0.48}}, "structure": {"cell": {"a": 3.078, "c": 10.076}, "sites": [["Si", "2a", 0, 0, 0], ["Si", "2b", "1/3", "2/3", 0.2501], ["C", "2a", 0, 0, 0.1874], ["C", "2b", "1/3", "2/3", 0.4381]], "relaxed_in": "r²SCAN", "starting_structure": "a calculated one from the Alexandria database"}, "ground_state": {"method": "r²SCAN", "program": "our DFT code", "energy_above_hull_meV_per_atom": 0, "magnetic_order": "none"}, "notes_on_the_results": {"notes": ["Charges from +3 to −3 were calculated, in a supercell of 96 atoms whose images lie 10.1 Å apart. There, at one mean-value k-point, away from Γ, VASP relaxed 88 defect structures with PBEsol, and then, with r²SCAN, the best at each charge that the defect held. A relaxation stops, often at its first step in the second functional, once it is predicted to gain under 4 meV more in the first or 8 meV in the second, and that gain is counted. One that runs out of steps may have up to 50 meV left. The size correction (after Kumagai and Oba) uses a static permittivity of 9.8 to 10.4 by axis. Each of two sites of C had its own search through the charges. The numbers here are for the site C1, on which the defect costs least in r²SCAN, to within 0.05 eV, at a charge of 0.", "VASP then relaxed the perfect cell and seven of the defect's structures in HSE06, on the same lattice. The perfect cell's atoms hardly moved. The valence-band top is the perfect cell's highest level, moved by r²SCAN's step from its k-point to the true top, and the gap of 3.1 eV is HSE06's by our DFT code.", "With r²SCAN, VASP also relaxed the states that are stable or nearly so in a larger supercell, of 184 atoms whose images lie 13.0 Å apart, and corrected them likewise. That changed their energies by −0.12 eV at +3, −0.05 eV at +2, −0.02 eV at +1, +0.03 eV at 0 and +0.03 eV at −1. HSE06 wasn't run in that cell, and its energies at those charges are given the same changes.", "As the Fermi level rises through the gap, the defect's charge goes from +2 to +1, then 0, then −1. (+2/+1) lies 0.74 eV above the valence-band top and 2.41 eV below the conduction-band bottom. (+1/0) lies 2.29 eV above the valence-band top and 0.85 eV below the conduction-band bottom. (0/−1) lies 2.51 eV above the valence-band top and 0.63 eV below the conduction-band bottom.", "Counting from the valence-band top, the study from r²SCAN's energies, in the same gap, has (+2/+1) at 0.53 eV; (+1/0) at 2.38 eV; (0/−1) at 2.61 eV.", "At a charge of −1, it has 3 C at 2.04 to 2.09 Å and 6 Si at 2.09 to 2.42 Å, where C had 4 Si at 1.89 Å (of which 1 Si is now 3.50 Å away), and lies 1.6 Å off the site. At a charge of 0, with one unpaired electron and 50% of the atoms' spin on one Si, it has 3 C at 2.07 Å and 6 Si at 2.09 to 2.42 Å, where C had 4 Si at 1.89 Å (of which 1 Si is now 3.57 Å away), and lies 1.6 Å off the site. At a charge of +1, it has 3 Si at 2.07 Å and 3 C at 2.20 Å, where C had 4 Si at 1.89 Å (of which 1 Si is now 2.99 Å away), and lies 1.2 Å off the site. At a charge of +2, with one unpaired electron and 88% of the atoms' spin on one Co, it has 3 C at 2.08 to 2.14 Å and 3 Si at 2.15 Å, where C had 4 Si at 1.89 Å (of which 1 Si is now 3.35 Å away), and lies 1.4 Å off the site.", "The defect's own relaxation in HSE06 gained 0.03 eV at +3, 0.01 eV at +2, 0.01 eV at +1, 0.01 eV at 0, 0.01 eV at −1, 0.01 eV at −2 and 0.03 eV at −3.", "At a charge of 0 the defect can capture a hole from the valence-band top, which frees 2.29 eV. The atoms then move, by 3.5 amu^½ Å in mass-weighted distance, and give 0.57 eV to phonons, so the emission peaks at 1.72 eV. Of that relaxation, 0.10 eV is the correction for the cell's size, mostly for the ions' polarisation beyond it. The motion and its forces are only those within the cell. By the forces that set off that motion, the phonons' mean energy is 58 meV, and so the Huang–Rhys factor is 9.8. That makes the band 0.43 eV wide at half its height in the cold, and 0.48 eV at 300 K. The two states' parabolas cross 1.3 eV up, which is the classical barrier to capture without light. Any error in HSE06's gap passes into these energies. Stiff modes rule the phonons' mean energy, so the Huang–Rhys factor is a lower bound. This isn't the light of a transition within Co's own d or f shells, which wasn't calculated. In our one test, HSE06 put the emission of C in GaN 0.6 eV too low.", "The levels on the other site are only for information, and are from r²SCAN's energies in the first supercell, counted from HSE06's valence-band top. On C2 it costs 0.07 eV more in mid-gap, and has (+2/+1) at 0.51 eV; (+1/0) at 2.25 eV; (0/−1) at 2.89 eV.", "The charge 0 is stable by only 0.11 eV, which is within this method's error, so it may not be stable at all. HSE06 often makes so wide a gap too narrow, by a few tenths of an eV or, in the widest, by over 2 eV, so levels may lie further from one edge or both than is given, and one just inside the true gap may be missed.", "The functionals r²SCAN, HSE06 and DD-RSH-CAM agree that this defect can turn positive (a donor level) or negative (an acceptor level), but not on its charges: in r²SCAN and HSE06 it is stable at a charge of +2, +1, 0 and −1; in DD-RSH-CAM at +3, +2, +1, 0 and −1. A level counts here however deep it is, and needn't dope the crystal. Further charges may be stable in DD-RSH-CAM. Of the levels that can be compared, (+2/+1) differs most: r²SCAN, HSE06 and DD-RSH-CAM put it 17%, 24% and 58% of the way up their gaps, and differ by 41% of the gap. These results aren't independent: each hybrid starts from r²SCAN's structures and spins and tries no other charge, and r²SCAN takes HSE06's band edges.", "Across a series of dopants on C's site in this crystal, r²SCAN, HSE06 and DD-RSH-CAM mostly agree on the trend of the levels that all three give as values. Among 26 dopants, 612 pairs of those levels have the same charges and lie at least 5% of the gap apart in some functional, and all three put 551 of these pairs in the same order. That leaves out any level that one of them doesn't settle, on which they may agree less. On whether a dopant can turn positive, negative, both or neither anywhere in the gap, they agree for 20 of the 24 whose stable charges all three give."]}, "run_times": {"this_property": ["Our DFT code, r²SCAN single point (8 atoms, 192 k-points): 10 s on 4 vCPUs (Intel Xeon).", "Our DFT code, HSE06 single point with band energies (8 atoms, 192 k-points, bands at 2 k-points): 10 s on 16 vCPUs (Intel Xeon).", "Our DFT code, r²SCAN single point with band energies (8 atoms, 300 k-points, bands at 4 k-points): 7 s on 4 vCPUs (Intel Xeon).", "Our DFT code, r²SCAN DFPT Γ-point phonons, permittivity and Born charges with their ground state (8 atoms, 192 k-points, further k-points of its own for the field's response): 13 s on 16 vCPUs (Intel Xeon).", "pydefect, finite-size charge corrections, 107 runs: 1 to 3 s each on 4 vCPUs, summing to 4.5 min.", "Its runs, timed or not, include those on the perfect crystal, and the semilocal search for the defect's structures."]}}